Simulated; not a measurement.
{"formula": "Mo2MnB2", "space_group": "P4/mbm", "property": "surface energy and work function", "of": {"face": "(1 1 0)", "terminations": ["half a plane of B, with Mo at 0.54 Å beneath it as cut", "half a plane of B, with Mo2B2 at 0.92 Å beneath it as cut"]}, "method": {"name": "r²SCAN on a slab", "program": "dft", "known_error": "In our r²SCAN tests on four faces of Fe and Ni, work functions were 0.25 to 1.0 eV too low, and Fe's mean surface energy matched measurement; other magnets' are untested."}, "notes": ["Those differ slightly, which adds to the error of any difference between the runs, and can by itself fail a check.", "The slab was started in the crystal's magnetic order, and no other was tried at the face.", "The surface stress is rough: in our test on one face of a metal, it went from 0.8 to 1.9 N/m with the mesh and the thickness.", "The moments are sizes, for each element's outermost atoms, however deep those lie. Each is within a sphere whose radius is about 0.4 of its atom's shortest bond, so a change in that bond at the face changes the value by that alone.", "The cut leaves half of one plane on each side, and a face that ends in a whole plane can have very different values.", "The slab's two sides differ, so its energy and stress are their means, and any pair of numbers is in the order of the terminations.", "The slab is bare and stoichiometric. A learned potential (PET-OMat) chose its cut and starting positions, from which r²SCAN relaxed it, with its middle held. A reconstruction may have been missed, and no other thickness was tried.", "The remaining notes are on the crystal's structure and ground state.", "r²SCAN can give a metal moments that are too large, or that the real one lacks, and can choose the wrong order."], "caution": "The crystal's structure or ground state is in some doubt; see the notes after the results.", "values": {"mean_surface_energy_J_per_m2": 3.43, "work_function_eV": [4.66, 4.89], "mean_tensile_surface_stress_averaged_over_directions_N_per_m": 2.7, "outer_atoms_move_out_from_slab_middle_A": [{"B": -0.33}, {"B": -0.2}], "moment_within_spheres_of_topmost_atoms_μB": [{"Mn": {"least": 3.11, "greatest": 3.54}}, {"Mn": 2.49}], "their_moment_within_spheres_in_the_crystal_μB": [{"Mn": 2.75}, {"Mn": 2.75}]}, "structure": {"cell": {"a": 5.81, "c": 3.158}, "sites": [["Mo", "4g", 0.1775, 0.6775, 0], ["Mn", "2b", 0, 0, 0.5], ["B", "4h", 0.3878, 0.8878, 0.5]], "relaxed_in": "r²SCAN", "starting_structure": "a calculated one from the Materials Project", "slab": {"atoms": 80, "thickness_A": 16.4, "surface_cell": {"a": 6.32, "b": 8.23, "gamma": 90.0}}}, "ground_state": {"method": "r²SCAN", "program": "dft", "energy_above_hull_meV_per_atom": 0, "magnetic_order": "antiferromagnetic"}, "notes_on_the_results": {"notes": ["The cut breaks 26.9 Mo–B (2.34 Å), 19.2 Mo–Mo (2.92 to 3.03 Å), 15.4 Mo–Mn (2.66 Å), 11.5 Mn–B (2.34 to 2.35 Å) and 1.9 B–B (1.84 Å) bonds per nm², for the two new faces together.", "Another cut of this face gives 3.37 J/m², as the mean of its two sides.", "The remaining notes are on the crystal's structure and ground state.", "Learned potentials relaxed some other structures of this formula and put them higher, and DFT didn't calculate them, so one may still be lower.", "In its magnetic order, a distortion strains the crystal by up to 0.2%, which is averaged out in the structure that is given."]}, "run_times": {"this_property": ["The learned potential PET-OMat, first guess at the structure, which DFT may not use (20 atoms): 11 s on 4 vCPUs (AMD EPYC).", "The learned potential PET-OMat, screening and relaxations of candidate slabs, 4 runs: from 62 s (at most 96 atoms, 1 face) to 3.0 min (at most 96 atoms, 6 faces) on 16 vCPUs, summing to 8.1 min.", "r²SCAN relaxation in a fixed cell, 5 runs (spin-polarised, cell with vacuum): from 95 s (40 atoms, 60 k-points, 5 steps) to 5.6 min (100 atoms, 16 k-points, 6 steps) on 16 vCPUs (AMD EPYC), summing to 16 min.", "r²SCAN single point, 8 runs (spin-polarised): from 44 s (20 atoms, 1,008 k-points) to 3.5 min (80 atoms, 63 k-points, cell with vacuum) on 16 vCPUs (AMD EPYC), summing to 17 min.", "r²SCAN single point (40 atoms, 90 k-points, spin-polarised, cell with vacuum): 6.7 min on 16 vCPUs (AMD EPYC).", "Together these used 13 vCPU-hours.", "These runs were for 5 cuts of its faces together."]}}